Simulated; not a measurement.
{"formula": "Au4In3Si", "space_group": "Pmm2", "property": "relaxed structure and formation energy", "method": {"name": "r²SCAN", "program": "dft", "known_error": "On alloys and other crystals with few anions or none in our tests, it missed measured formation enthalpies by 0.05 eV per atom and volumes by 1.5% on average. Its competing phases and elements may have used any of our builds. Put on one zero, their energies agreed within 0.13 meV per atom in nine of ten, but about one magnetic run in fifty ended in another state."}, "notes": ["A learned potential took the relaxation's first steps, and DFT finished it. No distortion of lower symmetry was looked for, except any that an order of spins or orbitals brings, so the crystal may be unstable against one.", "The values with spin–orbit coupling rest on a further run, with no atom moved. All the others leave it out.", "The hull is built from a list of measured and predicted phases of these elements, in the same method. Most of those were relaxed by a learned potential and then loosely by DFT, which in a few left the potential's cell as it was.", "In our tests the cohesive energies of 22 transition metals missed by 0.4 eV per atom on average, and a compound carries its elements' errors in proportion.", "The states at the Fermi level are averaged over about 0.1 eV.", "A label such as Au1 counts that element's sites, in the structure's order.", "The formation energy is relative to fcc Au, tetragonal In and diamond Si.", "Our list of phases has no other structure of this formula, so none was compared."], "structure": {"cell": {"a": 3.657, "b": 4.16, "c": 10.579}, "sites": [["Au", "1a", 0, 0, 0], ["Au", "1b", 0, 0.5, 0.184], ["Au", "1c", 0.5, 0, 0.5204], ["Au", "1d", 0.5, 0.5, 0.7205], ["In", "1a", 0, 0, 0.7444], ["In", "1b", 0, 0.5, 0.4526], ["In", "1c", 0.5, 0, 0.2519], ["Si", "1d", 0.5, 0.5, 0.9621]], "relaxed_in": "r²SCAN", "before_relaxation": {"source": "a guess, made by putting other elements into another crystal's structure, and relaxing or resizing it with learned potentials", "space_group": "Pmm2", "cell": {"a": 3.676, "b": 4.179, "c": 10.495}, "sites": [["Au", "1a", 0, 0, 0], ["Au", "1b", 0, 0.5, 0.1814], ["Au", "1c", 0.5, 0, 0.5178], ["Au", "1d", 0.5, 0.5, 0.721], ["In", "1a", 0, 0, 0.7412], ["In", "1b", 0, 0.5, 0.4502], ["In", "1c", 0.5, 0, 0.2496], ["Si", "1d", 0.5, 0.5, 0.9635]]}}, "values": {"formation_energy_eV_per_atom": -0.107, "energy_above_hull_meV_per_atom": 106, "cohesive_energy_eV_per_atom": 3.3, "band_gap_eV": 0.0, "states_at_fermi_level_per_eV_per_atom": 0.28, "unenhanced_sommerfeld_coefficient_mJ_per_K2_per_mol_of_atoms": 0.66, "density_g_per_cm3": 11.97, "volume_Å3_per_atom": 20.12, "magnetic_order": "none", "formation_energy_with_spin_orbit_eV_per_atom": -0.116, "band_gap_with_spin_orbit_eV": 0.0, "states_at_fermi_level_with_spin_orbit_per_eV_per_atom": 0.28, "dimensions_of_bonding": 3, "is_polar": true, "nearest_neighbours_Å": {"Au–Si": 2.56, "Au–In": 2.7}, "neighbours": {"Au1": "3 In (1 at 2.70 and 2 at 3.23 Å), 4 Si at 2.80 Å and 2 Au at 2.85 Å", "Au2": "5 In (1 at 2.84 and 4 at 2.86 Å), 2 Au at 2.85 Å and 2 Si at 2.98 Å", "Au3": "7 In (1 at 2.84, 4 at 2.86 and 2 at 2.99 Å) and 2 Au at 2.97 Å", "Au4": "1 Si at 2.56 Å, 6 In (4 at 2.78 and 2 at 3.37 Å) and 2 Au at 2.97 Å", "In1": "7 Au (1 at 2.70, 4 at 2.78 and 2 at 2.99 Å)", "In2": "7 Au (1 at 2.84, 4 at 2.86 and 2 at 3.37 Å) and 4 In at 3.49 Å", "In3": "7 Au (1 at 2.84, 4 at 2.86 and 2 at 3.23 Å) and 4 In at 3.49 Å", "Si": "7 Au (1 at 2.56, 4 at 2.80 and 2 at 2.98 Å)"}, "shortest_distances_of_other_pairs_Å": {"In–Si": 3.6, "Si–Si": 3.66}, "lowest_mixture_of_other_formulas": [{"formula": "AuIn", "space_group": "Cmcm", "share_of_atoms": 0.75, "formation_energy_eV_per_atom": -0.28, "structure_is_from": "our own calculations"}, {"formula": "Au4Si", "space_group": "I-42m", "share_of_atoms": 0.156, "formation_energy_eV_per_atom": -0.019, "structure_is_from": "OQMD"}, {"formula": "Si", "share_of_atoms": 0.094}], "energy_above_that_mixture_meV_per_atom": 106}, "notes_on_the_results": {"notes": ["The relaxed crystal is itself among the listed phases, one built by analogy with a form of Au₄In₃Sn.", "No lower state came from starting with parallel spins."]}, "run_times": {"relaxation_and_ground_state": ["The learned potential PET-MAD, first guess at the structure, which DFT may not use (8 atoms): 11 s on 4 vCPUs (Intel Xeon).", "r²SCAN single point, 5 runs (8 atoms): from 13 s (210 k-points, light settings) to 61 s (540 k-points) on 4 vCPUs (Intel Xeon), summing to 2.5 min.", "r²SCAN relaxation, 2 runs (8 atoms, 6 steps): 14 s (240 k-points) and 16 s (540 k-points) on 16 vCPUs (AMD EPYC).", "r²SCAN single point with band energies (8 atoms, 288 k-points, bands at 261 k-points): 11 s on 16 vCPUs (AMD EPYC).", "r²SCAN single point with density of states (8 atoms, 120 k-points, 960-point k-mesh for the density of states): 66 s on 4 vCPUs (Intel Xeon).", "r²SCAN+SOC single point with density of states (8 atoms, 120 k-points, 960-point k-mesh for the density of states): 43 s on 16 vCPUs (Intel Xeon).", "Together these used 38 vCPU-minutes."]}}